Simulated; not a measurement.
{"material": "amorphous Zn₅₁In₃₃Mg₁₆ oxide", "family": "amorphous oxide semiconductors", "design": {"base": "Zn", "second": "Mg", "second_percent": 16, "third": "In", "third_percent": 33, "fourth": null, "fourth_percent": 0}, "nominal_atomic_percent": {"In": 15.24, "Mg": 7.39, "O": 53.81, "Zn": 23.56}, "method": "One cell of this glass, which learned potentials quenched from the melt and DFT then relaxed. One cell's values scatter about the glass's. Springs kept the hot anions from pairing. So fast a quench leaves more disorder than a real glass has, and the composition may really crystallise or unmix. VASP then calculated the cells in r²SCAN+rVV10 at one k-point, without spin. A cell counts as relaxed if no force is over 0.15 eV/Å. A learned potential proposes how the ions follow a strain or a field, and directions in which it slides are pinned. That can leave one cell's modulus a fifth too high. The moduli are Voigt's averages, an upper bound. Neighbours are counted within 1.32 times the cation's usual distance to its three nearest anions, and their means are over the cations. The mean bond length averages each kind of bond's median. The formation energy is from the elements' crystals and molecules, whose runs had their own cutoff and k-meshes, with no correction. The electrons' responses are plain r²SCAN's. ε∞ is from our DFT code, by perturbation theory on a 3×3×3 mesh, with the cells as VASP had relaxed them. The ions' part of κ is VASP's, with Born charges from a finite field at one k-point. The spectrum is VASP's, of independent electrons on a 3×3×3 mesh, with the empty bands raised by HSE06's shift. Tauc's line is fitted where α is 30,000 to 200,000 per cm, and no gap is given where it ends well below the cells' lowest transitions. The index is at 633 nm, from our DFT code's ε∞, with that spectrum's dispersion.", "check_against_measurements": {"summary": "Against measurements on dense films and bulk glasses of oxides and oxynitrides, this method's mean error, and its root-mean-square error in a change, were: density 1% low and 5% (45 cases); Young's modulus 18% low and 21% (29 cases); index 1% high and 3% (34 cases); dielectric constant κ 3% low and 37% (76 cases); Tauc gap 13% low and 23% (31 cases, and 1 with no value). Over amorphous materials of all sorts, they were 1% high and 2% for 50 bond lengths, and 1% high and 13% for 53 coordination numbers. No formation energy or thermal conductivity was compared. Those cases had ε∞ from VASP's finite field at one k-point, so the index and κ with our DFT code's ε∞ haven't been compared with measurements.", "properties": {"density": {"bar": "met", "least_change_taken_as_resolved": "12%"}, "Young's modulus": {"bar": "missed, with an error in a change of 21% (23% among films), against a bar of 11% and 64% for predicting no change", "least_change_taken_as_resolved": "26%"}, "refractive index": {"bar": "missed, with an error in a change of 4.1% among films, against a bar of 3.5% and 19% for predicting no change", "least_change_taken_as_resolved": "7%"}, "dielectric constant κ": {"bar": "missed, with an error in a change of 37% (45% among films), against a bar of 15% and 90% for predicting no change", "least_change_taken_as_resolved": "57%"}, "mean bond length": {"bar": "missed, with an error in a change of 2.7% among films, against a bar of 2% and 22% for predicting no change", "least_change_taken_as_resolved": "4%"}, "mean coordination number": {"bar": "missed, with an error in a change of 13% (15% among films), against a bar of 10% and 69% for predicting no change", "least_change_taken_as_resolved": "17%"}}}, "atoms_in_the_cell": {"In": 16, "Mg": 8, "O": 56, "Zn": 24}, "density_g_per_cm3": 5.692, "youngs_modulus_gpa": 98.942, "mean_coordination": 4.583, "mean_bond_length_angstrom": 2.059, "formation_energy_ev_per_atom": -1.818, "static_dielectric_constant": 14.393, "refractive_index": 2.114, "bulk_modulus_gpa": 112.063, "shear_modulus_gpa": 36.568, "electronic_dielectric_constant": 4.185, "hse06_gap_between_levels_at_gamma_ev": 2.246, "failures": [], "structure_from_the_learned_potential": {"cubic_cell_side_angstrom": 10.984, "positions_angstrom": {"In": [[4.309, 2.291, 9.22], [10.825, 0.759, 0.504], [7.97, 1.719, 9.851], [2.729, 4.506, 4.279], [8.322, 4.492, 3.382], [6.069, 7.224, 8.26], [1.961, 1.827, 6.473], [6.158, 1.025, 6.592], [4.047, 0.817, 4.257], [8.903, 2.703, 6.271], [9.245, 5.512, 8.507], [1.107, 8.736, 0.938], [4.52, 5.538, 10.226], [9.122, 7.01, 0.494], [5.218, 3.155, 1.616], [0.286, 5.26, 6.01]], "Mg": [[0.116, 7.848, 8.013], [2.485, 4.583, 8.237], [3.868, 8.987, 2.483], [0.018, 2.595, 3.565], [2.154, 3.524, 0.527], [5.31, 6.793, 4.437], [8.082, 6.229, 5.741], [3.448, 0.344, 0.65]], "O": [[4.744, 4.237, 8.552], [1.695, 10.686, 0.101], [9.377, 7.502, 9.452], [4.126, 10.251, 10.052], [2.358, 2.624, 8.451], [6.856, 2.975, 2.92], [1.208, 3.3, 4.996], [6.68, 5.408, 4.487], [6.721, 9.172, 8.035], [4.914, 5.255, 1.311], [1.399, 8.24, 9.604], [5.522, 8.046, 2.959], [4.138, 10.928, 2.391], [7.783, 8.16, 5.091], [2.518, 5.006, 10.231], [5.101, 7.492, 6.263], [1.873, 8.979, 2.982], [4.013, 7.076, 8.77], [8.332, 3.358, 8.377], [6.722, 2.994, 6.14], [2.137, 4.59, 2.16], [7.364, 5.81, 7.522], [0.629, 6.151, 4.174], [4.23, 3.04, 3.604], [9.259, 4.6, 5.364], [3.214, 7.855, 0.901], [10.828, 2.264, 7.099], [10.254, 9.706, 0.887], [5.996, 1.209, 8.683], [1.375, 0.029, 7.606], [0.615, 1.186, 2.399], [8.053, 10.644, 2.968], [7.836, 5.623, 1.689], [9.998, 0.997, 9.46], [9.225, 4.989, 10.533], [3.455, 6.455, 3.89], [10.171, 4.058, 2.487], [5.675, 10.631, 5.129], [9.894, 6.808, 6.686], [1.646, 8.043, 6.382], [7.679, 10.54, 10.259], [3.72, 2.288, 0.311], [6.403, 3.061, 10.786], [0.442, 5.362, 8.367], [9.969, 9.431, 7.62], [2.097, 0.321, 4.905], [9.256, 2.003, 4.223], [8.331, 0.617, 6.513], [0.226, 6.75, 0.878], [2.509, 5.267, 6.396], [6.411, 6.439, 10.277], [10.604, 9.917, 4.854], [0.518, 2.808, 10.852], [8.896, 1.837, 0.846], [4.117, 1.779, 6.193], [7.754, 8.257, 1.408]], "Zn": [[5.823, 3.616, 4.593], [1.768, 7.644, 4.393], [8.11, 1.549, 2.606], [1.718, 10.285, 9.244], [6.527, 4.038, 7.79], [3.268, 6.189, 1.92], [9.519, 8.641, 5.865], [3.279, 7.07, 6.808], [6.28, 9.071, 6.04], [1.296, 9.889, 6.041], [1.038, 6.255, 10.112], [0.883, 10.629, 3.436], [7.212, 8.95, 3.316], [9.899, 3.56, 0.642], [8.362, 10.058, 1.055], [8.588, 9.273, 8.975], [5.914, 10.313, 9.473], [7.329, 4.714, 10.964], [0.309, 2.534, 8.971], [6.298, 6.887, 1.537], [3.426, 8.438, 10.009], [9.035, 0.091, 4.681], [10.185, 0.349, 7.606], [0.416, 5.539, 2.401]]}}, "structure_relaxed_by_dft": {"cubic_cell_side_angstrom": 10.947, "positions_angstrom": {"In": [[4.26, 2.264, 9.15], [10.781, 0.752, 0.48], [7.936, 1.725, 9.813], [2.768, 4.438, 4.275], [8.296, 4.498, 3.374], [6.05, 7.202, 8.241], [1.943, 1.824, 6.447], [6.14, 1.006, 6.576], [4.039, 0.802, 4.247], [8.87, 2.692, 6.252], [9.218, 5.494, 8.488], [1.111, 8.698, 0.913], [4.51, 5.497, 10.206], [9.102, 7.034, 0.503], [5.219, 3.124, 1.603], [0.29, 5.253, 5.972]], "Mg": [[0.112, 7.855, 8.015], [2.48, 4.573, 8.213], [3.875, 8.972, 2.459], [0.026, 2.58, 3.549], [2.142, 3.504, 0.55], [5.271, 6.757, 4.426], [8.048, 6.204, 5.737], [3.426, 0.368, 0.644]], "O": [[4.714, 4.218, 8.525], [1.685, 10.655, 0.111], [9.35, 7.494, 9.419], [4.054, 10.245, 9.96], [2.325, 2.619, 8.415], [6.847, 2.969, 2.911], [1.19, 3.309, 4.974], [6.647, 5.39, 4.481], [6.694, 9.152, 8.004], [4.892, 5.222, 1.324], [1.396, 8.206, 9.581], [5.489, 8.008, 2.961], [4.151, 10.905, 2.364], [7.78, 8.114, 5.062], [2.511, 4.973, 10.215], [5.1, 7.454, 6.246], [1.889, 8.952, 2.945], [3.998, 7.026, 8.736], [8.32, 3.348, 8.351], [6.703, 2.972, 6.127], [2.118, 4.562, 2.189], [7.338, 5.788, 7.515], [0.458, 6.254, 4.165], [4.227, 2.988, 3.593], [9.22, 4.59, 5.354], [3.236, 7.827, 0.894], [10.791, 2.245, 7.059], [10.209, 9.65, 0.875], [5.974, 1.216, 8.659], [1.408, 0.022, 7.568], [0.629, 1.196, 2.365], [8.014, 10.608, 2.979], [7.826, 5.648, 1.707], [9.954, 0.993, 9.42], [9.212, 4.996, 10.511], [3.411, 6.413, 3.895], [10.135, 4.035, 2.494], [5.643, 10.588, 5.106], [9.868, 6.772, 6.702], [1.637, 8.004, 6.368], [7.632, 10.525, 10.224], [3.712, 2.291, 0.295], [6.399, 3.068, 10.749], [0.445, 5.27, 8.344], [9.935, 9.404, 7.565], [2.087, 0.332, 4.869], [9.247, 1.977, 4.231], [8.285, 0.606, 6.511], [0.234, 6.73, 0.885], [2.507, 5.237, 6.363], [6.388, 6.436, 10.26], [10.582, 9.865, 4.808], [0.518, 2.797, 10.815], [8.864, 1.821, 0.837], [4.1, 1.763, 6.2], [7.7, 8.262, 1.381]], "Zn": [[5.816, 3.594, 4.58], [1.747, 7.621, 4.361], [8.112, 1.55, 2.613], [1.814, 10.297, 9.21], [6.498, 4.021, 7.772], [3.24, 6.166, 1.919], [9.539, 8.56, 5.81], [3.272, 7.05, 6.786], [6.28, 9.034, 6.006], [1.301, 9.85, 6.005], [1.018, 6.199, 10.082], [0.882, 10.592, 3.395], [7.207, 8.885, 3.29], [9.872, 3.558, 0.648], [8.317, 10.065, 1.055], [8.558, 9.268, 8.932], [5.87, 10.282, 9.436], [7.327, 4.715, 0.013], [0.282, 2.569, 8.932], [6.253, 6.873, 1.513], [3.414, 8.383, 9.962], [8.998, 0.064, 4.695], [10.178, 0.345, 7.582], [0.403, 5.535, 2.425]]}}, "run_times": ["r²SCAN response to a field in our DFT code, 4 runs (97 to 104 atoms): 29 to 32 s each on one H100."]}